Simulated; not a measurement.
{"formula": "Sr2AgIn3Al4", "space_group": "P-4m2", "property": "optical response and colour of a metal", "method": {"name": "r²SCAN", "program": "dft", "known_error": "In our tests on 21 metals, its reflectance near 633 nm missed the measured one by 4 percentage points in the median, but by 19 to 28 in copper, TiN and AuAl₂, and in an earlier test by 38 in VN."}, "notes": ["The spectrum is that of independent particles, without local fields or spin–orbit coupling. The free electrons' damping isn't calculated, but taken as 0.1 eV. The transitions between bands are smeared by 0.1 eV, and their lifetimes, which would smooth peaks and dips, are left out.", "A reflectance is a flat surface's at normal incidence, and the colour is that of its mirror reflection in daylight. They and ε are means over polarisations. The film is free-standing and has that mean ε, and the sunlight is AM1.5G. The sphere is far smaller than the wavelength, and a value for a range is a mean over photon energy.", "The lowest plasmon is taken as the first energy at which ε₁ rises through zero with an ε₂ under 2, or under 5 if that zero is sharp. The strongest peak of energy loss can lie far higher. Over 8 eV ε₁ often grazes zero, so the plasmon can be many eV wide, and another zero could have counted. Its energy hasn't been tested against measurement."], "structure": {"cell": {"a": 4.532, "c": 11.796}, "sites": [["Sr", "2g", 0, 0.5, 0.2442], ["Ag", "1a", 0, 0, 0], ["In", "1b", 0.5, 0.5, 0], ["In", "2g", 0, 0.5, 0.64], ["Al", "1c", 0.5, 0.5, 0.5], ["Al", "1d", 0, 0, 0.5], ["Al", "2g", 0, 0.5, 0.8699]], "relaxed_in": "r²SCAN", "starting_structure": "a calculated one from the Alexandria database"}, "values": {"unscreened_plasma_energy_of_free_electrons_eV": 4.2, "least_unscreened_plasma_energy_over_polarisations_eV": 1.76, "polarisation_of_plasmon_and_onset": "across c", "lowest_plasmon_eV": 11.87, "interband_onset_eV": null, "reflectance_percent": {"450 nm": 60, "550 nm": 58, "633 nm": 58, "650 nm": 58}, "permittivity_at_633_nm": {"ε1": 2.5, "ε2": 29}, "interband_ε2": {"0.5 eV": 28, "0.75 eV": 31, "1 eV": 18, "1.25 eV": 24, "1.5 eV": 24, "2 eV": 28, "3 eV": 18, "5 eV": 4.4}, "colour_CIELAB": {"L*": 81, "a*": 1, "b*": -2, "C*": 3}, "sunlight_absorbed_by_an_opaque_piece_percent": 41, "daylight_through_a_10_nm_film_percent": 17, "width_of_hyperbolic_range_eV": 0.32, "absorption_of_a_small_sphere_in_water_um2_per_um3": {"400 to 700 nm": 11, "700 to 1350 nm": 5.3}, "mean_interband_ε2_from_800_to_2500_nm": 25}, "ground_state": {"method": "r²SCAN", "program": "dft", "energy_above_hull_meV_per_atom": 61, "magnetic_order": "none"}, "notes_on_the_results": {"notes": ["The free electrons' plasma energy is 4.20 eV (5.0 across c and 1.8 along c). The plasmon is given for light polarised across c, where the crystal conducts best. That polarisation's ε₁ first rises through zero at 1.21 eV, but with an ε₂ of 15 that is too damped to count as a plasmon. The lowest zero that is sharp, or has little loss, is the plasmon at 11.87 eV.", "Up to 8 eV, the mean ε₂ of the transitions between bands has local peaks of 33 at 0.6 eV and 29 at 1.9 eV. For light polarised across c, the ε₂ of the transitions between bands is already over 1 at 0.3 eV, the lowest energy that is looked at, so no onset is given. A clear window, in which it stays under 1 just above the plasmon, is looked for only where the plasmon lies under 5 eV.", "Between 0.5 and 5 eV, a small sphere of it in water absorbs with its most prominent peak at 1.18 eV, where its cross-section for each volume is 6.3 μm² per μm³ and ε is −1.4 + 15i for the polarisation that absorbs most. By 5 eV that cross-section has risen further, to 105. The sphere's plasmon needs ε₁ near −3.5 and a small ε₂.", "From 0.38 eV to 0.70 eV the crystal is hyperbolic: ε₁ is negative for one polarisation and positive for another, and in both larger in size than ε₂. The loss matters least at 0.43 eV, where ε is −99 + 58i across c and 30 + 18i along c. Its lower end is set by the positive ε₁, and just beyond it ε is 20 + 20i along c. Its upper end is set by the positive ε₁, and just beyond it ε is 39 + 41i along c."]}, "run_times": {"this_property": ["r²SCAN single point with independent-particle optics (10 atoms, 256 k-points, 128-point k-mesh for the optics, 124 bands, k·p interpolation between the k-points): 1.7 min on 4 vCPUs (AMD EPYC)."]}}